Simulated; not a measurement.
{"formula": "ZnRhF6", "space_group": "P-31c", "property": "orbital make-up of the electronic states", "method": {"name": "r²SCAN, with Löwdin's projections of the states", "program": "our DFT code", "known_error": "In our tests on 61 crystals, our DFT code and VASP agreed within 0.05 eV on a centre and 1 point on a share nine times in ten, but another choice of orbitals often changes a share by 10 to 60% of itself, and typically moves a centre by 0.1 eV, or by 0.3 for an early metal's d and 0.7 for a metal's p."}, "notes": ["Our DFT code projects the states on free atoms' orbitals, made orthogonal by Löwdin's method, and our own script averages over energy, so counts and shares are approximate.", "A shell's centre is the mean energy of the middle 80% of its filled states, over all its element's atoms, and its marks are the means around their 10% and 90% points. Its count includes its share of the bonds, so a formally empty shell has one too.", "What a shell has below the lowest energy that is counted, as in the 2s bands of N, O and F, is left out, so its count can be short.", "In our tests against measurement (in arXiv:1505.05245 and arXiv:2007.11150), r²SCAN put the d states of Zn and Cd 1.6 to 3.2 eV too high.", "Energies are from the valence-band top, and states are counted down to −12 eV, or −17 for Zn 3d. A shell may have gaps between its marks, so its centre is a mean and needn't be a level. Weight in a distant band can pull a mark far out, and the centre too.", "The shares of the highest filled and the lowest empty state are means over any states that are degenerate with them. Those within 0.3 eV can differ, since a flatter band nearby can outweigh that state.", "The rest of the states lies in shells that aren't named, such as most elements' outer s, or in no orbital, as between the atoms. Most metals' empty p shells aren't projected on, so their neighbours' counts and shares take in part of that weight.", "The remaining notes are on the crystal's structure and ground state.", "r²SCAN can choose the wrong magnetic order, or give one to a crystal that really has none."], "caution": "The crystal's structure or ground state is in some doubt; see the notes after the results.", "values": {"filled_shells": {"Zn 3d": {"electrons_per_atom": 9.9, "centre_eV": -4.05, "lower_mark_eV": -5.8, "upper_mark_eV": -2.1}, "Rh 4d": {"electrons_per_atom": 6.6, "centre_eV": -3.21, "lower_mark_eV": -6.8, "upper_mark_eV": -0.1}, "F 2p": {"electrons_per_atom": 5.6, "centre_eV": -3.83, "lower_mark_eV": -6.2, "upper_mark_eV": -1.8}}, "shares_within_0.3_eV_of_the_valence_band_top_percent": {"Rh 4d": 60, "F 2p": 37, "Zn 3d": 2, "the rest": 2}, "shares_within_0.3_eV_of_the_conduction_band_bottom_percent": {"Rh 4d": 67, "F 2p": 32, "the rest": 1}, "shares_of_the_highest_filled_state_percent": {"Rh 4d": 58, "F 2p": 39, "Zn 3d": 2, "the rest": 1}, "shares_of_the_lowest_empty_state_percent": {"Rh 4d": 69, "F 2p": 28, "the rest": 2}}, "structure": {"cell": {"a": 4.905, "c": 9.239}, "sites": [["Zn", "2c", "1/3", "2/3", 0.25], ["Rh", "2b", 0, 0, 0], ["F", "12i", 0.0113, 0.3227, 0.1218]], "relaxed_in": "r²SCAN", "starting_structure": "a calculated one from the Alexandria database"}, "ground_state": {"method": "r²SCAN", "program": "our DFT code", "energy_above_hull_meV_per_atom": 6, "magnetic_order": "antiferromagnetic"}, "notes_on_the_results": {"notes": ["The remaining notes are on the crystal's structure and ground state.", "The crystal lies 6 meV per atom above another structure of this formula, one from the Materials Project in space group R-3.", "Without a U, the gap in r²SCAN of a compound with moments on an open d shell can be several times too narrow.", "The ground state leaves out spin–orbit coupling, which is strong on Rh, and can change or remove the moments, and with them the order and any gap."]}, "run_times": {"this_property": ["Our DFT code, r²SCAN single point with density of states (16 atoms, 196 k-points, 1,014-point k-mesh for the density of states, spin-polarised): 41 s on 16 vCPUs (AMD EPYC)."]}}